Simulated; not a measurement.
{"formula": "InAsSe3", "space_group": "C2/m", "property": "electric field gradients and quadrupole couplings", "method": {"name": "r²SCAN+rVV10", "program": "dft", "known_error": "In our tests on 74 crystals, 83 quadrupole couplings of various elements lay typically 10% from the measured ones, and within 25% four times in five, though small ones can be far off."}, "notes": ["The gradients are for atoms at rest. Vzz is the tensor's principal value of largest size. A coupling is the size of eQVzz/h, for the isotope's tabulated quadrupole moment Q (Stone, IAEA, INDC(NDS)-0833, 2021). A site's number counts its element's sites in the structure's order.", "Spin–orbit coupling is left out, which can move the gradients at and beside In. In our tests it moved some heavy elements' by next to nothing, and Bi's in Bi₂Se₃ by over half."], "caution": "The crystal's structure or ground state is in some doubt; see the notes after the results.", "values": {"sites": {"In": {"Vzz_1e21_V_per_m2": 6.49, "asymmetry": 0.14, "isotope": "115In", "quadrupole_coupling_size_MHz": 121, "highest_NQR_line_MHz": 20.2}, "As": {"Vzz_1e21_V_per_m2": -14.1, "asymmetry": 0.02, "Vzz_axis": "at 64° to its shortest bond (to Se)", "isotope": "75As", "quadrupole_coupling_size_MHz": 106, "highest_NQR_line_MHz": 53.2}, "Se1": {"Vzz_1e21_V_per_m2": -52.7, "asymmetry": 0.3}, "Se2": {"Vzz_1e21_V_per_m2": 7.37, "asymmetry": 0.02}, "Se3": {"Vzz_1e21_V_per_m2": 22.5, "asymmetry": 0.28}}}, "structure": {"cell": {"a": 16.908, "b": 3.679, "c": 10.614, "beta": 117.26}, "sites": [["In", "4i", 0.1568, 0, 0.3894], ["As", "4i", 0.441, 0, 0.2337], ["Se", "4i", 0.1451, 0, 0.9233], ["Se", "4i", 0.3182, 0, 0.4097], ["Se", "4i", 0.4313, 0, 0.8148]], "relaxed_in": "r²SCAN+rVV10", "starting_structure": "a calculated one from the Alexandria database"}, "ground_state": {"method": "r²SCAN+rVV10", "program": "dft", "energy_above_hull_meV_per_atom": 102, "magnetic_order": "none"}, "notes_on_the_results": {"notes": ["By Löwdin's projections, As's p orbital along the axis of Vzz holds 1.11 electrons, and the two across it 0.87 each on average. These counts move charge from anions to cations, so they compare only between sites with like neighbours, and to about 0.03 electron. In our tests such counts followed large changes of a gradient, but not always those of about 10%.", "The remaining notes are on the crystal's structure and ground state.", "In r²SCAN+rVV10, a gap as narrow as this crystal's is often half the real one, or less."]}, "run_times": {"this_property": ["r²SCAN+rVV10 single point with electric field gradients (10 atoms, 144 k-points): 11 s on 16 vCPUs (AMD EPYC).", "r²SCAN+rVV10 single point (10 atoms, 144 k-points): 16 s on 16 vCPUs (AMD EPYC).", "Together these used 7.2 vCPU-minutes."]}}